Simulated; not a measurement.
{"formula": "Pd2Sn", "space_group": "Pnma", "property": "relaxed structure and formation energy", "method": {"name": "r²SCAN", "program": "dft", "known_error": "On alloys and other crystals with few anions or none in our tests, it missed measured formation enthalpies by 0.05 eV per atom and volumes by 1.5% on average."}, "notes": ["A learned potential took the relaxation's first steps, and DFT finished it. No distortion of lower symmetry was looked for, except any that an order of spins or orbitals brings, so the crystal may be unstable against one.", "The values with spin–orbit coupling rest on a further run, with no atom moved. All the others leave it out.", "The hull is built from a list of measured and predicted phases of these elements, in the same method. Most of those were relaxed by a learned potential and then loosely by DFT, which in a few left the potential's cell as it was.", "In our tests the cohesive energies of 22 transition metals missed by 0.4 eV per atom on average, and a compound carries its elements' errors in proportion.", "The states at the Fermi level are averaged over about 0.1 eV.", "A label such as Pd1 counts that element's sites, in the structure's order.", "r²SCAN puts grey tin, the reference for Sn, about 0.1 eV per atom too far below white tin, the metal (against the real difference in Mehl et al., arXiv:2010.07168). So a metal's formation energy can be about 0.1 eV too high for each Sn atom, as our fit to measured intermetallics also finds, with a wide scatter. That changes its energy above the hull only where elemental Sn is a competing phase."], "values": {"formation_energy_eV_per_atom": -0.528, "energy_above_hull_meV_per_atom": 0, "cohesive_energy_eV_per_atom": 4.35, "band_gap_eV": 0.0, "states_at_fermi_level_per_eV_per_atom": 0.36, "unenhanced_sommerfeld_coefficient_mJ_per_K2_per_mol_of_atoms": 0.85, "density_g_per_cm3": 10.91, "volume_Å3_per_atom": 16.81, "magnetic_order": "none", "formation_energy_with_spin_orbit_eV_per_atom": -0.521, "band_gap_with_spin_orbit_eV": 0.0, "states_at_fermi_level_with_spin_orbit_per_eV_per_atom": 0.36, "dimensions_of_bonding": 3, "is_polar": false, "nearest_neighbours_Å": {"Pd–Sn": 2.67}, "neighbours": {"Pd1": "5 Sn (2 at 2.72, 1 at 2.76 and 2 at 2.98 Å) and 8 Pd at 2.94 to 3.13 Å", "Pd2": "5 Sn (4 at 2.67 to 2.70 and 1 at 3.08 Å) and 8 Pd at 2.95 to 3.13 Å", "Sn": "10 Pd at 2.67 to 3.08 Å"}, "shortest_distances_of_other_pairs_Å": {"Sn–Sn": 3.65}, "lowest_mixture_of_other_formulas": [{"formula": "Pd5Sn3", "space_group": "C2/c", "share_of_atoms": 0.667, "formation_energy_eV_per_atom": -0.523, "structure_is_by_analogy": true}, {"formula": "Pd3Sn", "space_group": "Pm-3m", "share_of_atoms": 0.333, "formation_energy_eV_per_atom": -0.5, "structure_is_from": "the Materials Project"}], "energy_above_that_mixture_meV_per_atom": -12}, "measured": ["Measured: band gap 0 eV (C37, a metal, no gap).", "Measured: density 11.08 g/cm³ (paolovite, calculated from cell, X-ray)."], "structure": {"cell": {"a": 5.715, "b": 4.329, "c": 8.156}, "sites": [["Pd", "4c", 0.0467, 0.25, 0.2082], ["Pd", "4c", 0.1717, 0.25, 0.5609], ["Sn", "4c", 0.2053, 0.25, 0.8887]], "relaxed_in": "r²SCAN", "before_relaxation": {"source": "a calculated one from the Materials Project", "space_group": "Pnma", "cell": {"a": 5.673, "b": 4.367, "c": 8.168}, "sites": [["Pd", "4c", 0.0494, 0.25, 0.2081], ["Pd", "4c", 0.1732, 0.25, 0.559], ["Sn", "4c", 0.2034, 0.25, 0.8873]]}}, "notes_on_the_results": {"notes": ["The formation energy is relative to fcc Pd (ferromagnetic in r²SCAN, unlike the real metal; the moments lower it by about 10 meV per atom) and grey Sn.", "Another structure of this formula, one built by analogy with a form of Pd₂Ge, in space group P-62m, lies 4 meV per atom above the crystal, which counts as a tie, and its volume is about 2% larger.", "The relaxed crystal is itself among the listed phases, one from the Materials Project, and the Materials Project or the COD lists a sample in its space group.", "No lower state came from starting with parallel spins."]}, "run_times": {"relaxation_and_ground_state": ["r²SCAN single point, 4 runs (12 atoms): from 19 s (144 k-points, light settings) to 1.7 min (144 k-points, spin-polarised, light settings) on 4 vCPUs, summing to 3.7 min.", "r²SCAN single point (12 atoms, 450 k-points): 18 s on 16 vCPUs (AMD EPYC).", "r²SCAN relaxation (12 atoms, 210 k-points, 6 steps): 70 s on 16 vCPUs (AMD EPYC).", "r²SCAN single point with band energies (12 atoms, 240 k-points, bands at 212 k-points): 35 s on 16 vCPUs (Intel Xeon).", "r²SCAN single point with density of states (12 atoms, 108 k-points, 864-point k-mesh for the density of states): 18 s on 16 vCPUs (AMD EPYC).", "r²SCAN+SOC single point with density of states (12 atoms, 108 k-points, 864-point k-mesh for the density of states): 3.8 min on 16 vCPUs (Intel Xeon).", "Together these used 1.9 vCPU-hours."]}}